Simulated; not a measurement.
{"formula": "Cu2F3", "space_group": "P-1", "property": "Bader charges", "method": {"name": "r²SCAN+U (U = 3 eV on Cu), with Bader's analysis of the density", "program": "our DFT code", "known_error": "In our tests on over 100 crystals, our DFT code's and VASP's mean charges of an element differed by 0.01 e in the median, and by about 0.3 e at most, in perchlorates, where our DFT code's match a calculation with all the electrons."}, "notes": ["Sites are numbered by element in the order of the structure's list, and are given only where an element's atoms differ by 0.05 e or more.", "A Bader charge is not an oxidation state: in a salt it's usually smaller, and in an alloy it also counts how the atoms share the space.", "Our own script averages the atoms' charges, and gives any maximum of the density on a bond between two like atoms of a non-metal or metalloid to those atoms.", "The remaining notes are on the crystal's structure and ground state.", "In our tests on five chlorides and bromides, the gap in r²SCAN with a U was up to 1.5 eV too narrow. We have tested no fluoride, whose gap may be several eV too narrow.", "r²SCAN+U can choose the wrong magnetic order, or give one to a crystal that really has none.", "With a U, an order of the d orbitals can distort a crystal far more than it really does."], "caution": "The crystal's structure or ground state is in some doubt; see the notes after the results.", "values": {"mean_charges_e": {"Cu": 1.11, "F": -0.74}, "charges_of_unlike_sites_e": {"Cu1": 0.82, "Cu2": 1.4}, "mean_basin_volumes_Å3": {"Cu": 11.5, "F": 13.3}}, "structure": {"cell": {"a": 5.23, "b": 5.231, "c": 5.704, "alpha": 63.46, "beta": 76.77, "gamma": 64.16}, "sites": [["Cu", "2i", 0.0053, 0.2664, 0.3953], ["Cu", "2i", 0.3356, 0.8263, 0.0094], ["F", "2i", 0.0237, 0.7286, 0.2411], ["F", "2i", 0.3279, 0.6364, 0.7973], ["F", "2i", 0.3607, 0.0332, 0.2065]], "relaxed_in": "r²SCAN+U (U = 3 eV on Cu)", "starting_structure": "a calculated one from the Alexandria database"}, "ground_state": {"method": "r²SCAN+U", "program": "our DFT code", "energy_above_hull_meV_per_atom": 111, "magnetic_order": "ferromagnetic"}, "notes_on_the_results": {"notes": ["The remaining notes are on the crystal's structure and ground state.", "The crystal's relaxation began in space group R-3c with 10 atoms in the primitive cell, and didn't keep that symmetry.", "The lowest calculated mixture of competing phases rests on the fitted energy of Cu, with which that metal's compounds are usually off by 0.1 eV for each of its atoms, and seldom by over 0.3. Alloys and other metal-rich compounds of Cu are left out in r²SCAN+U, and one of them might lower the mixture."]}, "run_times": {"this_property": ["Our DFT code, r²SCAN+U single point with Bader charges (20 atoms, 400 k-points, spin-polarised): 2.5 min on 16 vCPUs (AMD EPYC)."]}}